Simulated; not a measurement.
{"formula": "Mg5In4Sn", "space_group": "P4/mmm", "property": "orbital make-up of the electronic states", "method": {"name": "r²SCAN, with Löwdin's projections of the states", "program": "our DFT code", "known_error": "In our tests on 61 crystals, our DFT code and VASP agreed within 0.05 eV on a centre and 1 point on a share nine times in ten, but another choice of orbitals often changes a share by 10 to 60% of itself, and typically moves a centre by 0.1 eV, or by 0.3 for an early metal's d and 0.7 for a metal's p."}, "notes": ["Our DFT code projects the states on free atoms' orbitals, made orthogonal by Löwdin's method, and our own script averages over energy, so counts and shares are approximate.", "A shell's centre is the mean energy of the middle 80% of its filled states, over all its element's atoms, and its marks are the means around their 10% and 90% points. Its count includes its share of the bonds, so a formally empty shell has one too.", "Energies are from the Fermi level, and states are counted down to −17 eV. A shell may have gaps between its marks, so its centre is a mean and needn't be a level. Weight in a distant band can pull a mark far out, and the centre too.", "Densities of states are of both spins, and are converged to about 5%, except beside narrow peaks and in dips. Those at the Fermi level are averaged over about 0.1 eV, so beside a steep edge they take in its tail.", "The rest of the states lies in shells that aren't named, such as most elements' outer s, or in no orbital, as between the atoms. Most metals' empty p shells aren't projected on, so their neighbours' counts and shares take in part of that weight.", "These states are calculated without spin–orbit coupling, which would split In 5p and Sn 5p."], "values": {"filled_shells": {"In 5s": {"electrons_per_atom": 1.4, "centre_eV": -5.43, "lower_mark_eV": -8.4, "upper_mark_eV": -1.5}, "In 5p": {"electrons_per_atom": 2.8, "centre_eV": -2.99, "lower_mark_eV": -6.8, "upper_mark_eV": -0.6}, "Sn 5s": {"electrons_per_atom": 1.7, "centre_eV": -7.28, "lower_mark_eV": -10.1, "upper_mark_eV": -2.1}, "Sn 5p": {"electrons_per_atom": 3.3, "centre_eV": -3.25, "lower_mark_eV": -7.1, "upper_mark_eV": -0.8}}, "states_at_the_fermi_level_per_eV_per_atom": 0.35, "mean_states_per_eV_per_atom_in_ranges_from_the_fermi_level": {"−1.5 to 0 eV": 0.37, "−0.3 to 0 eV": 0.37, "0 to 0.3 eV": 0.38, "0 to 1.5 eV": 0.39}, "shares_at_the_fermi_level_percent": {"In 5p": 45, "Sn 5p": 13, "In 5s": 10, "Sn 5s": 2, "the rest": 30}, "states_at_the_fermi_level_per_eV_per_atom_of_its_element": {"In 5s": 0.085, "In 5p": 0.39, "Sn 5s": 0.075, "Sn 5p": 0.45}}, "structure": {"cell": {"a": 3.235, "c": 21.814}, "sites": [["Mg", "1a", 0, 0, 0], ["Mg", "2g", 0, 0, 0.1998], ["Mg", "2g", 0, 0, 0.3987], ["In", "2h", 0.5, 0.5, 0.0999], ["In", "2h", 0.5, 0.5, 0.2995], ["Sn", "1d", 0.5, 0.5, 0.5]], "relaxed_in": "r²SCAN", "starting_structure": "a calculated one from the Alexandria database"}, "ground_state": {"method": "r²SCAN", "program": "our DFT code", "energy_above_hull_meV_per_atom": 38, "magnetic_order": "none"}, "notes_on_the_results": {"notes": ["Within 1.5 eV of the Fermi level the density of states, per eV and atom and averaged over about 0.1 eV, is highest (0.44) at +1.05 eV. Within 1.5 eV of the Fermi level it is lowest (0.33) at −0.35 eV."]}, "run_times": {"this_property": ["Our DFT code, r²SCAN single point with density of states (10 atoms, 363 k-points, 1,200-point k-mesh for the density of states): 15 s on 16 vCPUs (AMD EPYC)."]}}